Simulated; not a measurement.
{"formula": "K2LiBe2F7", "space_group": "P-42_1m", "property": "relaxed structure and formation energy", "method": {"name": "r²SCAN", "program": "dft", "known_error": "On oxides and halides in our tests, it missed measured formation enthalpies by 0.07 eV per atom and volumes by 1% on average. Its competing phases and elements may have used any of our builds. Put on one zero, their energies agreed within 0.13 meV per atom in nine of ten, but about one magnetic run in fifty ended in another state."}, "notes": ["A learned potential took the relaxation's first steps, and DFT finished it. No distortion of lower symmetry was looked for, except any that an order of spins or orbitals brings, so the crystal may be unstable against one.", "The hull is built from a list of measured and predicted phases of these elements, in the same method. Most of those were relaxed by a learned potential and then loosely by DFT, which in a few left the potential's cell as it was.", "A label such as F1 counts that element's sites, in the structure's order.", "The formation energy is relative to bcc K, bcc Li, hcp Be and F₂ molecules.", "Our list of phases has no other structure of this formula, so none was compared.", "The gap of a halide in r²SCAN is typically 25 to 35% too narrow, by our tests."], "structure": {"cell": {"a": 7.905, "c": 5.249}, "sites": [["K", "4e", 0.1624, 0.6624, 0.4893], ["Li", "2a", 0, 0, 0], ["Be", "4e", 0.3626, 0.8626, 0.0446], ["F", "2c", 0, 0.5, 0.8653], ["F", "4e", 0.3593, 0.8593, 0.7556], ["F", "8f", 0.0789, 0.1946, 0.832]], "relaxed_in": "r²SCAN", "before_relaxation": {"source": "a guess, made by putting other elements into another crystal's structure, and relaxing or resizing it with learned potentials", "space_group": "P-42_1m", "cell": {"a": 7.916, "c": 5.246}, "sites": [["K", "4e", 0.163, 0.663, 0.4906], ["Li", "2a", 0, 0, 0], ["Be", "4e", 0.3627, 0.8627, 0.0462], ["F", "2c", 0, 0.5, 0.8626], ["F", "4e", 0.3602, 0.8602, 0.7573], ["F", "8f", 0.0789, 0.1948, 0.8306]]}}, "values": {"formation_energy_eV_per_atom": -3.358, "energy_above_hull_meV_per_atom": 0, "cohesive_energy_eV_per_atom": 4.78, "band_gap_eV": 8.11, "gap_is_direct": false, "least_direct_gap_eV": 8.23, "density_g_per_cm3": 2.39, "volume_Å3_per_atom": 13.67, "magnetic_order": "none", "dimensions_of_bonding": 3, "is_polar": false, "nearest_neighbours_Å": {"Be–F": 1.52, "Li–F": 1.88, "K–F": 2.61}, "neighbours": {"K": "8 F at 2.61 to 2.86 Å", "Li": "4 F at 1.88 Å [LiF₄ tetrahedron, angles 103 to 124°]", "Be": "4 F (1 at 1.52, 2 at 1.55 and 1 at 1.61 Å) [BeF₄ tetrahedron, angles 105 to 114°]", "F1": "2 Be at 1.61 Å (146° apart) and 2 K at 2.68 Å", "F2": "1 Be at 1.52 Å and 3 K (1 at 2.61 and 2 at 2.72 Å)", "F3": "1 Be at 1.55 Å, 1 Li at 1.88 Å and 2 K at 2.66 and 2.86 Å"}, "shortest_distances_of_other_pairs_Å": {"Be–Be": 3.07, "Li–Be": 3.07, "K–Be": 3.23, "K–K": 3.63, "K–Li": 3.92}, "lowest_mixture_of_other_formulas": [{"formula": "KLi2Be2F7", "space_group": "P2_1/c", "share_of_atoms": 0.5, "formation_energy_eV_per_atom": -3.36, "structure_is_by_analogy": true}, {"formula": "K2BeF4", "space_group": "Pnma", "share_of_atoms": 0.292, "formation_energy_eV_per_atom": -3.322, "structure_is_from": "the Materials Project"}, {"formula": "KBeF3", "space_group": "P2_12_12_1", "share_of_atoms": 0.208, "formation_energy_eV_per_atom": -3.383, "structure_is_from": "the Materials Project"}], "energy_above_that_mixture_meV_per_atom": -5}, "notes_on_the_results": {"notes": ["Through its 4 F, Li shares corners with 4 Be. Through its 4 F, Be shares corners with 2 Li and 1 Be (Be–F–Be 146°). That count leaves out K.", "The relaxed crystal is itself among the listed phases, one built by analogy with a form of Na₂LiBe₂F₇.", "No moments survive from a start with parallel spins.", "The band gap is indirect, from Z to Γ. The least direct gap lies at Γ."]}, "run_times": {"relaxation_and_ground_state": ["The learned potential PET-MAD, first guess at the structure, which DFT may not use (24 atoms): 13 s on 4 vCPUs (AMD EPYC).", "r²SCAN single point, 2 runs (24 atoms): 27 s (175 k-points) and 50 s (24 k-points, spin-polarised) on 4 vCPUs (Intel Xeon).", "r²SCAN relaxation (24 atoms, 24 k-points, 4 steps): 28 s on 4 vCPUs (Intel Xeon).", "r²SCAN single point with band energies (24 atoms, 24 k-points, bands at 39 k-points): 9 s on 16 vCPUs (AMD EPYC).", "r²SCAN single point with band energies (24 atoms, 24 k-points, bands at 13 k-points): 28 s on 4 vCPUs (Intel Xeon).", "Together these used 12 vCPU-minutes."]}}